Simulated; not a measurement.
{"formula": "Sc3Co2Ru", "space_group": "P4/mmm", "property": "magnetocrystalline anisotropy and orbital moments", "method": {"name": "r²SCAN with spin–orbit coupling, in the projected form, by second variation, summed by tetrahedra", "program": "dft", "known_error": "On 20 ferromagnetic metals in our tests, given their measured structures and orders, it had the measured easy direction for 16 and the anisotropy constant within a factor of two for 10, but another order can reverse its sign. r²SCAN has no unique form for spins that can tilt. On 60 random magnets with small cells, in the DFT code but with smearing, older PAW data and coarser k-meshes, the spin–orbit part in its multicollinear form, which we trust less, differed from the projected form's by a median of 21%, and had the other sign for 6. In the projected form, second variation came within 10% of self-consistent runs for 56 of the 58 of those that had both."}, "notes": ["In the calculated order, spins are opposed in all of the Co–Co pairs at 3.04 Å and in none at 3.18 Å. The real crystal's pattern can be another.", "The anisotropy is for 0 K, and includes the dipolar energy. We haven't tested the orbital moments against measurements.", "An element's sites are numbered as they come in the structure.", "The remaining notes are on the crystal's structure and ground state.", "r²SCAN puts the magnetic metals Cr, Fe and Co too low in energy beside many of their compounds, so one that has been made can seem unstable, most of all where that element is among its competing phases.", "r²SCAN can give a metal moments that are too large, or that the real one lacks, and can choose the wrong order."], "structure": {"cell": {"a": 3.182, "c": 9.357}, "sites": [["Sc", "1a", 0, 0, 0], ["Sc", "2g", 0, 0, 0.3315], ["Co", "2h", 0.5, 0.5, 0.1625], ["Ru", "1d", 0.5, 0.5, 0.5]], "relaxed_in": "r²SCAN", "starting_structure": "a calculated one from the Alexandria database"}, "values": {"anisotropy_constant_MJ_per_m3": -0.34, "anisotropy_energy_meV_per_magnetic_atom": -0.099, "easy_plane_at_right_angles_to": "c", "direction_is_clear_of_the_k_point_error": true, "orbital_moments_μB": {"spins along c": {"Sc2": -0.006, "Co": 0.042}, "spins along a": {"Sc2": -0.004, "Co": 0.048}}}, "ground_state": {"method": "r²SCAN", "program": "dft", "energy_above_hull_meV_per_atom": 9, "magnetic_order": "antiferromagnetic"}, "notes_on_the_results": {"notes": ["Spin–orbit coupling is added to the collinear state by second variation. In r²SCAN the spin moments within atomic spheres are Sc2 ±0.17, Co ±1.24 μB.", "The spins lie in the plane at right angles to c. Along c they cost 0.099 meV per magnetic atom more, so K = −0.336 MJ/m³, to within about 0.047 from the k-points and how they are summed.", "In meV per magnetic atom, the energy along a less that along c is made of −0.122 from spin–orbit coupling in second variation with smearing, +0.027 from removing the smearing and −0.005 from the dipolar fields between the atoms (without a sample's shape). Half the change in each element's spin–orbit energy is Sc +0.018, Co −0.093, Ru −0.049. That splits what two elements cause together equally between them, and would add up to the first part if second order were exact.", "Orbital moments are means over a site's atoms, projected on orthogonalised (Löwdin) atomic orbitals, in second variation, and positive where parallel to the atom's spin.", "The dipolar part is summed over the spin density of the run without spin–orbit coupling. It leaves out each atom's field on itself, taking an atom to be all the points that lie nearest to it. With touching spheres as the atoms, it would be −0.002 meV per magnetic atom, in place of −0.005.", "In its projected form, r²SCAN sees the spin density only along the direction that is being tested, so a tilt of the spins away from that direction has no exchange field.", "The finest k-mesh has 1,568 points. The directions' energies are summed on it by tetrahedra, which have no smearing but converge more slowly with the k-mesh. The density, the spin and orbital moments and the elements' shares have a Gaussian smearing of 0.1 eV. The PAW data and the cutoff, of 561 eV, are the defaults of the DFT code."]}, "run_times": {"this_property": ["r²SCAN single point (12 atoms, 196 k-points, spin-polarised): 56 s on 4 vCPUs (Intel Xeon).", "NumPy and SciPy, dipolar sum over the spin density: 12 s on 4 vCPUs (Intel Xeon).", "r²SCAN single point with force-theorem magnetic anisotropy, continued from the converged state, 2 runs (12 atoms, 196 k-points, spin-polarised): 3.0 min and 8.6 min (1,568-point k-mesh for the non-self-consistent bands) on 4 vCPUs (Intel Xeon).", "Together these used 51 vCPU-minutes."]}}